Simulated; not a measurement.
{"formula": "Bi2CdS4", "space_group": "C2/m", "property": "the gap and the moments in a hybrid functional", "method": {"name": "a hybrid functional, starting from the crystal as relaxed in r²SCAN+rVV10", "program": "dft", "settings": {"hybrid": "B3LYP"}, "run_in": "B3LYP", "as_run": ["The DFT code calculated the crystal as relaxed in r²SCAN+rVV10, with no atom moved, in B3LYP, which has 20% exact exchange at every range, with parameters fitted to molecules."], "in_general": "Bands and any moments are made self-consistent in the hybrid from the ground state's magnetic order, with atoms held and without spin–orbit coupling. The less a crystal screens, the more exact exchange it needs. In our tests against 125 nonmagnetic solids' measured gaps, HSE06 was mostly nearer where PBE0 gave under 5 eV, which averaged 0.5 too wide. PBE0 was nearer above. Beyond 6.5 eV both fell short. The DFT code gives the levels and the moments, and our own scripts find the band edges among them.", "caveats": ["Spin–orbit coupling, which is left out, may narrow this gap. In our tests on 266 insulators with bismuth, pooled over methods from PBE and r²SCAN to hybrids and G₀W₀, it took 0.45 eV off the gap in the median, and up to 1.7."]}, "notes": ["The DFT code calculated the crystal as relaxed in r²SCAN+rVV10, with no atom moved, in B3LYP, which has 20% exact exchange at every range, with parameters fitted to molecules."], "values": {"band_gap_by_B3LYP_in_eV": 2.37}, "structure": {"cell": {"a": 13.032, "b": 3.976, "c": 14.695, "beta": 116.31}, "sites": [["Bi", "4i", 0.2157, 0, 0.3683], ["Bi", "4i", 0.3485, 0, 0.1414], ["Cd", "2a", 0, 0, 0], ["Cd", "2c", 0, 0, 0.5], ["S", "4i", 0.0054, 0, 0.1762], ["S", "4i", 0.1761, 0, 0.6828], ["S", "4i", 0.3348, 0, 0.9573], ["S", "4i", 0.3933, 0, 0.5565]], "relaxed_in": "r²SCAN+rVV10", "starting_structure": "a calculated one from the Open Quantum Materials Database"}, "notes_on_the_results": {"notes": ["Band gap (B3LYP): 2.37 eV, indirect, from a point near k = (0.01, 0.19, 0.01) to a point near k = (0.67, 0, 0). The least direct gap is 2.53 eV, at a point near k = (0.67, 0, 0). Spin–orbit coupling, which is left out, may narrow this gap. In our tests on 266 insulators with bismuth, pooled over methods from PBE and r²SCAN to hybrids and G₀W₀, it took 0.45 eV off the gap in the median, and up to 1.7. r²SCAN+rVV10's own gap is 1.62 eV, and its least direct gap is 1.78 eV. Here k is in the reciprocal axes of the conventional cell."]}, "run_times": {"this_calculation": ["B3LYP single point with band energies (14 atoms, 36 k-points, bands at 12 k-points): 49 s on 16 vCPUs (AMD EPYC)."]}}